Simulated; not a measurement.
{"formula": "Ag2GaAlSe4", "space_group": "I-4", "property": "surface energy and band edges", "of": {"face": "(1 0 2)", "terminations": ["Se, with Ag2GaAlSe2 at 0.13 Å beneath it as cut", "Se, with Ag2GaAlSe2 at 0.15 Å beneath it as cut"]}, "method": {"name": "r²SCAN+rVV10 on a slab, with HSE06 for the band edges that are marked so", "program": "dft", "known_error": "In our tests on ten faces, ionisation energies were on average 0.4 eV off in HSE06 and 0.8 in r²SCAN, and up to 1.1 and 1.7 too low (MgO), and seven faces' affinities 0.3 and 0.4 eV off on average, and up to 0.9 and 1.2; the surface energy is untested."}, "notes": ["The band edges are the crystal's own, and leave out the face's states in the gap, which either side may hold.", "The cut breaks 4.1 Ag–Se (2.64 Å), 2.1 Al–Se (2.39 Å) and 2.1 Ga–Se (2.41 Å) bonds per nm², for the two new faces together.", "The slab's two sides differ, so its energy and stress are their means, and any pair of numbers is in the order of the terminations.", "The slab is bare and stoichiometric. A learned potential (PET-OMat) chose its cut and starting positions, from which r²SCAN+rVV10 relaxed it, with its middle held. A reconstruction may have been missed.", "The remaining notes are on the crystal's structure and ground state.", "r²SCAN+rVV10 puts Cu's and Ag's filled d levels too high, so such a compound's gap is typically 0.6 to 1.1 eV too narrow, and can close."], "values": {"mean_surface_energy_J_per_m2": 0.55, "ionisation_energy_eV": [5.85, 5.88], "electron_affinity_eV": [4.55, 4.58], "ionisation_energy_hse06_eV": [6.21, 6.24], "electron_affinity_hse06_eV": [4.33, 4.36], "filled_surface_states_above_valence_top_eV": 0.21, "mean_tensile_surface_stress_averaged_over_directions_N_per_m": 0.4, "outer_atoms_move_out_from_slab_middle_A": [{"Se": 0.46}, {"Se": 0.39}]}, "structure": {"cell": {"a": 5.985, "c": 10.886}, "sites": [["Ag", "2a", 0, 0, 0], ["Ag", "2c", 0, 0.5, 0.25], ["Ga", "2b", 0, 0, 0.5], ["Al", "2d", 0, 0.5, 0.75], ["Se", "8g", 0.2163, 0.2509, 0.6259]], "relaxed_in": "r²SCAN+rVV10", "starting_structure": "a calculated one from the Open Quantum Materials Database", "slab": {"atoms": 72, "thickness_A": 18.1, "surface_cell": {"a": 5.98, "b": 16.18, "gamma": 90.0}}}, "ground_state": {"method": "r²SCAN+rVV10", "program": "dft", "energy_above_hull_meV_per_atom": 1, "magnetic_order": "none"}, "run_times": {"this_property": ["The learned potential PET-OMat, first guess at the structure, which DFT may not use (8 atoms): 8 s on 4 vCPUs (AMD EPYC).", "The learned potential PET-OMat, screening and relaxations of candidate slabs, 3 runs (at most 128 atoms): from 72 s (1 face) to 8.1 min (14 faces) on 16 vCPUs, summing to 11 min.", "r²SCAN+rVV10 single point, 17 runs: from 7 s (16 atoms, 48 k-points) to 13 min (144 atoms, 20 k-points, cell with vacuum) on 16 vCPUs (AMD EPYC), summing to 25 min.", "r²SCAN+rVV10 single point, 6 runs: from 11 s (8 atoms, 54 k-points) to 32 s (24 atoms, 6 k-points, cell with vacuum) on 4 vCPUs (AMD EPYC), summing to 2.1 min.", "r²SCAN+rVV10 relaxation in a fixed cell, 8 runs (cell with vacuum): from 18 s (24 atoms, 9 k-points, 4 steps) to 83 s (72 atoms, 3 k-points, 8 steps) on 16 vCPUs (AMD EPYC), summing to 5.6 min.", "r²SCAN+rVV10 single point with band energies, 4 runs (cell with vacuum): from 58 s (32 atoms, 12 k-points, bands at 29 k-points) to 3.7 min (72 atoms, 8 k-points, bands at 22 k-points) on 16 vCPUs (AMD EPYC), summing to 7.1 min.", "r²SCAN+rVV10 single point with band energies, 2 runs (8 atoms, bands at 1 k-point): 7 s (32 k-points) and 9 s (75 k-points) on 4 vCPUs (AMD EPYC).", "HSE06 single point with band energies (8 atoms, 75 k-points, bands at 2 k-points): 35 s on 16 vCPUs (AMD EPYC).", "HSE06 single point, 4 runs (cell with vacuum): from 4.5 min (24 atoms, 4 k-points) to 19 min (48 atoms, 3 k-points) on 16 vCPUs (AMD EPYC), summing to 38 min.", "Together these used 23 vCPU-hours.", "These runs were for 5 cuts of its faces together."]}}